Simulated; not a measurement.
{"formula": "Al2Se5", "space_group": "C2/m", "property": "large polarons", "method": {"name": "r²SCAN+rVV10, by Fröhlich's model and Feynman's solution of it, from the band masses, the Born charges and the vibrations at Γ, with the response to a field in r²SCAN", "program": "dft", "known_error": "In our tests on six simple semiconductors and halides, the electrons' coupling lay within 20% of the value that follows from measurements in five (listed by Devreese, arXiv:cond-mat/0004497) and was half of it in CuCl (whose measured phonon we took from memory), and holes, edges of d or f bands and compounds of Pb, Bi or Po weren't tested."}, "notes": ["Spin–orbit coupling is left out. Where an edge is made of the levels of Se, other than s levels, it can change that carrier's mass severalfold, and the other values change with the mass.", "Masses are in electron masses, at the polar phonons' energy from each band edge, and α is the Fröhlich coupling. The model leaves out short-range forces, which can trap a carrier whatever its α.", "Here k is in the reciprocal vectors of the cell that is given.", "The remaining notes are on the crystal's structure and ground state.", "The gap in r²SCAN+rVV10 is typically 20 to 30% too narrow, by our tests."], "caution": "Some of these results are doubtful; see the notes after them.", "structure": {"cell": {"a": 12.763, "b": 3.777, "c": 9.018, "beta": 126.53}, "sites": [["Al", "4i", 0.3734, 0, 0.6049], ["Se", "2a", 0, 0, 0], ["Se", "4i", 0.1794, 0, 0.5996], ["Se", "4i", 0.4168, 0, 0.1169]], "relaxed_in": "r²SCAN+rVV10", "starting_structure": "a calculated one from the Alexandria database"}, "values": {"electron_frohlich_coupling": null, "electron_polaron_binding_meV": null, "electron_polaron_mass_m_e": null, "hole_frohlich_coupling": null, "hole_polaron_binding_meV": null, "hole_polaron_mass_m_e": null, "mean_longitudinal_polar_phonon_meV": null}, "ground_state": {"method": "r²SCAN+rVV10", "program": "dft", "energy_above_hull_meV_per_atom": 36, "magnetic_order": "none"}, "notes_on_the_results": {"notes": ["A vibration at Γ is imaginary, at 54i cm⁻¹, so the crystal would distort. That vibration's kinetic energy is 99% Se.", "ε∞ is 7.86. What follows is for the undistorted crystal, and leaves out any vibration that stays imaginary with the long wave's own field. By the others, 1/ε∞ − 1/ε₀, as a mean over directions, is 0.190. The longitudinal polar modes that screen most lie between 2 and 38 meV. One mean stands for them only roughly. Of all this, only ε∞ counts as a value.", "Electrons, at a point near k = (0.48, 0, −0.35): the conductivity mass is 0.28, and α uses ⟨√m⟩² = 0.34. Summed over the polar modes, α is 6.27, and with a mean phonon of 6 meV the length √(ħ/2mω) is 41.8 Å. The polaron is bound by 45.6 meV, and its mass is 4.6. With the band's anisotropy, the coupling is taken to add to the polaron's mass as α = 7.15 would in a round band. By direction and band, the masses run from about 0.14 to 1.0 or more, so one mass stands for them only roughly. The polaron's binding and mass are unsure, since so strongly coupled a carrier may well trap itself and hop, which a large polaron's model doesn't describe. None of these numbers for the electrons counts as a value, since the crystal would distort.", "Holes, at the zone-boundary point k = (0, 0, 0.5): the conductivity mass is 0.81, and α uses ⟨√m⟩² = 0.87. Summed over the polar modes, α is 9.41, and with a mean phonon of 7 meV the length √(ħ/2mω) is 25.2 Å. The polaron is bound by 84.0 meV, and its mass is 76. By direction and band, the masses run from about 0.52 to 2.0 or more, so one mass stands for them only roughly. The polaron's binding and mass are unsure, since so strongly coupled a carrier may well trap itself and hop, which a large polaron's model doesn't describe. None of these numbers for the holes counts as a value, since the crystal would distort."]}, "run_times": {"this_property": ["r²SCAN+rVV10 finite-difference Γ-point phonons with their ground state (7 atoms, 108 k-points): 41 s on 16 vCPUs (AMD EPYC).", "r²SCAN DFPT permittivity and Born charges with their ground state (7 atoms, 108 k-points, further k-points of its own for the field's response): 32 s on 16 vCPUs (AMD EPYC).", "r²SCAN+rVV10 single point with band energies (7 atoms, 60 k-points, bands at 196 k-points): 7 s on 16 vCPUs (AMD EPYC).", "r²SCAN+rVV10 single point with band energies, 2 runs (7 atoms, 60 k-points): 7 s (bands at 15 k-points) and 11 s (bands at 105 k-points) on 4 vCPUs (AMD EPYC).", "Together these used 23 vCPU-minutes."]}}